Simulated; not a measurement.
{"formula": "TiTa2Ge2", "space_group": "P4/mbm", "property": "electric field gradients and quadrupole couplings", "method": {"name": "r²SCAN", "program": "dft", "known_error": "In our tests on 74 crystals, 83 quadrupole couplings of various elements lay typically 10% from the measured ones, and within 25% four times in five, though small ones can be far off."}, "notes": ["The gradients are for atoms at rest. Vzz is the tensor's principal value of largest size. A coupling is the size of eQVzz/h, for the isotope's tabulated quadrupole moment Q (Stone, IAEA, INDC(NDS)-0833, 2021).", "Spin–orbit coupling is left out, which can move the gradients at and beside Ta. In our tests it moved some heavy elements' by next to nothing, and Bi's in Bi₂Se₃ by over half."], "caution": "Some of these results are doubtful; see the notes after them.", "structure": {"cell": {"a": 6.743, "c": 3.568}, "sites": [["Ti", "2a", 0, 0, 0], ["Ta", "4h", 0.1684, 0.6684, 0.5], ["Ge", "4g", 0.3663, 0.8663, 0]], "relaxed_in": "r²SCAN", "starting_structure": "a calculated one from the Alexandria database"}, "values": {"sites": {"Ti": {"Vzz_1e21_V_per_m2": -1.49, "asymmetry": 0.0, "Vzz_axis": "along c", "isotope": "49Ti", "quadrupole_coupling_size_MHz": 8.88, "highest_NQR_line_MHz": 1.9}, "Ta": {"Vzz_1e21_V_per_m2": 4.27, "asymmetry": 0.94, "isotope": "181Ta", "quadrupole_coupling_size_MHz": 327, "highest_NQR_line_MHz": 63.4}, "Ge": {"Vzz_1e21_V_per_m2": 5.6, "asymmetry": 0.1, "isotope": "73Ge", "quadrupole_coupling_size_MHz": 26.5, "highest_NQR_line_MHz": 4.42}}}, "ground_state": {"method": "r²SCAN", "program": "dft", "energy_above_hull_meV_per_atom": 65, "magnetic_order": "none"}, "notes_on_the_results": {"notes": ["At Ta and Ge, a coarser mesh of k-points may change the gradient by up to a quarter, or by 0.04 × 10²¹ V/m² where it is small.", "Where the asymmetry is near 1, Vzz's sign and axis say little."]}, "run_times": {"this_property": ["r²SCAN single point with electric field gradients (10 atoms, 2,304 k-points): 15 s on 16 vCPUs (Intel Xeon).", "r²SCAN single point with electric field gradients (10 atoms, 1,152 k-points): 18 s on 4 vCPUs (AMD EPYC).", "Together these used 5.2 vCPU-minutes."]}}